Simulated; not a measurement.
{"formula": "ZnS2O6·6H2O", "space_group": "P-1", "property": "refractive index and optical absorption", "method": {"name": "r²SCAN+rVV10 by independent particles, moved to HSE06's gap, without excitons, local fields, phonons or spin–orbit coupling", "program": "dft", "known_error": "In our tests on three crystals of molecules or rare-gas atoms the refractive index was 6 to 9% too high, partly because their relaxed cells are denser than the measured ones."}, "notes": ["The onsets rest on HSE06's gap, which is too narrow in such crystals, and leave out excitons, which lower a real edge and so take back much of that error, or reverse it. In our two tests, that gap lay 0.3 and 0.4 eV above the measured edge of absorption.", "Coordinates of k are in the reciprocal axes of the conventional cell.", "The remaining notes are on the crystal's structure and ground state.", "In a crystal of molecules, the gap in r²SCAN+rVV10 was typically 35 to 45% narrower than by G₀W₀ in our tests."], "structure": {"cell": {"a": 6.299, "b": 6.761, "c": 6.663, "alpha": 101.69, "beta": 94.69, "gamma": 95.03}, "sites": [["Zn", "1a", 0, 0, 0], ["H", "2i", 0.075, 0.4121, 0.1732], ["H", "2i", 0.1919, 0.8467, 0.301], ["H", "2i", 0.1709, 0.6652, 0.8417], ["H", "2i", 0.193, 0.0797, 0.3963], ["H", "2i", 0.2977, 0.1402, 0.8044], ["H", "2i", 0.4017, 0.156, 0.0277], ["S", "2i", 0.5057, 0.5461, 0.3547], ["O", "2i", 0.0354, 0.6956, 0.8953], ["O", "2i", 0.123, 0.9679, 0.2899], ["O", "2i", 0.2919, 0.6023, 0.3065], ["O", "2i", 0.3031, 0.0695, 0.9183], ["O", "2i", 0.3248, 0.285, 0.6048], ["O", "2i", 0.4421, 0.6333, 0.7871]], "relaxed_in": "r²SCAN+rVV10", "starting_structure": "a calculated one from the Materials Project"}, "values": {"refractive_index_at_long_wavelengths": 1.51, "electronic_permittivity": 2.28, "refractive_index_at_589_nm": 1.52, "refractive_index_at_589_nm_by_polarisation": {"at 37° from c": 1.51, "at 37° from b": 1.52, "at 53° from b": 1.54}, "birefringence_at_long_wavelengths": 0.028, "birefringence_at_589_nm": 0.026, "abbe_number": 65, "onset_of_direct_absorption_at_1_per_μm_eV": 7.36, "onset_above_band_gap_eV": 0.17, "onset_of_direct_absorption_at_10_per_μm_eV": 7.5, "direct_absorption_at_589_nm_per_μm": 0, "efficiency_of_an_ideal_solar_cell_0.5_μm_thick_by_direct_absorption_percent": 0.0}, "ground_state": {"method": "r²SCAN+rVV10", "program": "dft", "energy_above_hull_meV_per_atom": 34, "magnetic_order": "none"}, "notes_on_the_results": {"notes": ["Every transition is moved up by 1.27 eV, which makes the least direct gap 7.32 eV, as in HSE06. The band gap in HSE06 is 7.19 eV, and without phonons nothing is absorbed between the two.", "The transition across r²SCAN+rVV10's least direct gap, at a point near k = (0.05, 0.17, −0.26), is weak: its Kane energy 2|p|²/m is 0.12 eV, as a mean over polarisations. The first transition at that point whose mean Kane energy is 1 eV or more lies 0.15 eV higher.", "Some polarisation reaches 1 per μm at 7.33 eV, and at 7.66 eV all of them do, a spread of 0.32 eV. The first polarisation lies at 18° from c and the last at 42° from b, 90° apart.", "Up to 14 eV, the mean ε₂, smoothed by 0.1 eV, has 5 peaks, of which the lowest in energy and the most prominent are 1.7 at 7.9 eV, 2.0 at 9.4 eV, 2.3 at 10.2 eV and 1.7 at 12.9 eV."]}, "run_times": {"this_property": ["HSE06 single point with band energies (27 atoms, 3×3×3 k-mesh, bands at 10 k-points): 22 s on 16 vCPUs (AMD EPYC).", "r²SCAN+rVV10 single point with independent-particle optics (27 atoms, 64 k-points, 125 bands, k·p interpolation between the k-points): 39 s on 16 vCPUs (Intel Xeon).", "r²SCAN+rVV10 single point with independent-particle optics (27 atoms, 64 k-points, 1 k-point for the optics, 49 empty bands): 16 s on 16 vCPUs (AMD EPYC).", "Together these used 21 vCPU-minutes."]}}